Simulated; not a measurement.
{"formula": "Cu2ZnGeTe4", "space_group": "I-4", "property": "surface energy and work function", "of": {"face": "(1 0 1)", "terminations": ["half a plane of Cu, with Te at 0.60 Å and Zn at 1.34 Å beneath it as cut", "half a plane of Cu, with Te at 0.67 Å, Cu at 1.34 Å, Te at 1.96 Å and Ge at 2.68 Å beneath it as cut"]}, "method": {"name": "r²SCAN+rVV10 on a slab", "program": "dft", "known_error": "In our r²SCAN tests, work functions were 0.2 eV too low on average and up to 0.7 (37 faces of 16 crystals), and five elements' mean surface energies within 21% of measurement; compounds' are untested."}, "notes": ["The surface stress is rough: in our test on one face of a metal, it went from 0.8 to 1.9 N/m with the mesh and the thickness.", "The cut leaves half of one plane on each side, and a face that ends in a whole plane can have very different values.", "The cut breaks 7.5 Cu–Te (2.54 to 2.57 Å) and 2.5 Zn–Te (2.62 Å) bonds per nm², for the two new faces together.", "The slab's two sides differ, so its energy and stress are their means, and any pair of numbers is in the order of the terminations.", "The slab is bare and stoichiometric. A learned potential (PET-OMat) chose its cut and starting positions, from which r²SCAN+rVV10 relaxed it, with its middle held. A reconstruction may have been missed, and no other thickness was tried.", "The values leave out spin–orbit coupling.", "The remaining notes are on the crystal's structure and ground state.", "r²SCAN+rVV10 puts Cu's and Ag's filled d levels too high, so such a compound's gap is typically 0.6 to 1.1 eV too narrow, and can close."], "caution": "Some of these results are doubtful; see the notes after them.", "structure": {"cell": {"a": 5.992, "c": 11.922}, "sites": [["Cu", "2a", 0, 0, 0], ["Cu", "2c", 0, 0.5, 0.25], ["Zn", "2b", 0, 0, 0.5], ["Ge", "2d", 0, 0.5, 0.75], ["Te", "8g", 0.239, 0.2491, 0.1236]], "relaxed_in": "r²SCAN+rVV10", "starting_structure": "a calculated one from the Materials Project", "slab": {"atoms": 48, "thickness_A": 16.1, "surface_cell": {"a": 7.31, "b": 11.19, "gamma": 102.4}}}, "values": {"mean_surface_energy_J_per_m2": 0.58, "work_function_eV": [3.98, 4.89], "mean_tensile_surface_stress_averaged_over_directions_N_per_m": 0.0, "outer_atoms_move_out_from_slab_middle_A": [{"Cu": -0.94}, {"Cu": -1.12}]}, "ground_state": {"method": "r²SCAN+rVV10", "program": "dft", "energy_above_hull_meV_per_atom": 11, "magnetic_order": "none"}, "notes_on_the_results": {"notes": ["Relaxing forms new Cu–Cu bonds of 2.73 Å.", "It moves Cu atoms by up to 1.4 Å, so the values are of a face that has rearranged, and may no longer end as it was cut.", "The slab has a gap of 0.12 eV, at whose middle the Fermi level is taken.", "Another cut of this face gives 0.54 J/m², as the mean of its two sides."]}, "run_times": {"this_property": ["The learned potential PET-OMat, first guess at the structure, which DFT may not use (8 atoms): 7 s on 4 vCPUs (Intel Xeon).", "The learned potential PET-OMat, screening and relaxations of candidate slabs, 3 runs (at most 112 atoms): from 49 s (1 face) to 3.2 min (14 faces) on 16 vCPUs, summing to 5.4 min.", "r²SCAN+rVV10 relaxation in a fixed cell, 6 runs (cell with vacuum): from 4.7 min (24 atoms, 35 k-points, 4 steps) to 50 min (48 atoms, 20 k-points, 5 steps) on 16 vCPUs (AMD EPYC), summing to 2.6 h.", "r²SCAN+rVV10 single point, 11 runs: from 56 s (8 atoms, 1,064 k-points) to 17 min (48 atoms, 50 k-points, cell with vacuum) on 16 vCPUs, summing to 65 min.", "r²SCAN+rVV10 single point with band energies, 3 runs (cell with vacuum): from 3.4 min (24 atoms, 80 k-points, bands at 29 k-points) to 32 min (48 atoms, 50 k-points, bands at 22 k-points) on 16 vCPUs, summing to 64 min.", "Together these used 78 vCPU-hours.", "These runs were for 6 cuts of its faces together."]}}